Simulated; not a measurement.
{"material": "amorphous SiO₂/largely crystalline HfO₂ with an oxide layer of 50% Dy and 50% V", "family": "dipole layers between amorphous silica and largely crystalline hafnia", "design": {"dopant": "Dy", "codopant": "V", "share": 50}, "added_cations_1e14_per_cm2": {"Dy": 3.63, "V": 3.63}, "method": "Learned potentials made this structure. NEP89 quenched the two films, and PET-MAD relaxed them, and then, with every mass set to 25 u, melted the middle of the stack at 5000 K, held it at 3200 K for 4.5 ps, cooled it to 1400 K in 9 ps and then to 100 K, and relaxed it. r²SCAN in our DFT code at 500 eV (PAW, Γ point, dipole correction) then relaxed it for up to 12 steps, towards 0.12 eV/Å. Atoms tagged 0 stayed where the potentials put them, and those tagged 2 moved as one body. The undoped stacks' and crystalline oxides' values were calculated beforehand in our DFT code, with the same PAW files. A threshold shift is the vacuum step of a blank, which is the same stack with a layer of HfO₂, less this stack's. The learned potential is poor for open 4f shells, so it melted Y in place of Dy, and only the DFT relaxation tells the two apart. There Dy is trivalent, with its 4f electrons held in the core, so their levels are left out of the gap.", "check_against_measurements": "This method missed its check: for six elements, differences between mean shifts were 0.32 V off, where 0.25 was allowed and predicting no change gives 0.44. That supports a large change's direction, and not its size. The other quantities are unchecked. Measured with Dy alone, in other stacks: about −0.25 V from a 1 nm cap, of which an unknown share reached the interface (Van Elshocht et al., Journal of Vacuum Science and Technology B 27, 209, 2009). No measured shift was compared for V.", "limits": "There is no silicon channel, gate metal or fixed charge, and the layer was put at the interface by hand. The potentials have no explicit long-range electrostatics. PET-MAD's energies favour large dipoles more than r²SCAN's do, so it probably exaggerates differences between layers. The slab's free faces can set its gap. The melt's height is fixed by an assumed volume for each oxide, which the added thickness mostly repeats.", "note": "This is one small glass. Its step scatters from glass to glass by 0.6 to 1.2 V, depending on the layer, so only the mean of many is a prediction. A state's shares are as our DFT code divides it among the atoms, and another division would give other shares.", "caution": "Some of these results are doubtful; see the notes after them.", "zero_of_the_shifts": "The blank only adds HfO₂ to HfO₂, which should shift nothing, yet its vacuum step lies 0.26 ± 0.05 V from that of the stack with no layer, for an unknown cause. So the zero of these shifts is unsure by about that much, and those from the blank were mostly more negative than the measured ones.", "threshold_shift_of_all_cells_V": {"mean": -0.297, "standard_error": 0.083, "cells": 126, "mean_from_the_stack_with_no_layer": -0.037}, "r2SCAN": {"vacuum_step_hafnia_less_silica_eV": -2.042, "slab_gap_eV": 2.969, "highest_filled_state_shares": {"Si": 0.02, "O": 0.96, "Hf": 0.0, "V": 0.01, "Dy": 0.01}, "lowest_empty_state_shares": {"Si": 0.01, "O": 0.27, "Hf": 0.01, "V": 0.7, "Dy": 0.01}, "threshold_shift_V": -0.04, "largest_force_left_eV_per_angstrom": 0.094, "dopants": {"Dy": {"effective_coordination_number": 5.48, "oxygen_bond_angstrom": 2.273, "share_of_its_oxygens_on_Si": 0.32, "share_of_its_oxygens_on_Hf": 0.37}, "V": {"effective_coordination_number": 3.79, "oxygen_bond_angstrom": 1.723, "share_of_its_oxygens_on_Si": 0.31, "share_of_its_oxygens_on_Hf": 0.12}}, "Si_O_Si_bridges": 43, "oxygens_on_one_Si": 10, "O_O_bonds": 0}, "structure_from_the_learned_potentials": {"cell_angstrom": [10.5, 10.5, 30.0], "elements": "Si Si Si O O Si O Si O O O O O Si O Si O Si O O O Si O O Si O O O O O Si Si Si O Si Si O Si O O O O Si O Si O O O O O Si Si O O O Si Si O O O Si O O Si O O O O O O O O Hf O O O Hf O O O O O O O O O O O Hf Hf O O O O Hf O Hf Hf Hf Hf Hf O O O O Hf O Hf O Hf Hf O O O O Hf O O Hf O Hf Hf Hf O O Hf Hf O Hf Hf O O O O Hf O O O O O O O O O V O V Dy O O O O V O O O O V O O O O Dy Dy O Dy O O", "tags": "100000100111101010100010000011111100110000011010001111111110111101101000122212212212222111111221112121211212122211211122211221112212212111221221111111111111111111111111", "positions_angstrom": [[4.486, 6.189, 12.058], [4.351, 6.326, 9.009], [2.448, 8.462, 8.16], [2.838, 4.144, 6.32], [7.627, 9.33, 5.462], [5.653, 1.527, 7.91], [5.214, 0.669, 9.175], [7.677, 0.293, 6.157], [6.146, 0.677, 6.59], [9.796, 2.525, 12.465], [8.152, 7.451, 12.594], [3.926, 6.197, 10.546], [1.52, 7.785, 13.466], [7.079, 5.138, 6.262], [8.513, 9.995, 12.017], [1.261, 4.443, 6.57], [1.852, 3.826, 10.514], [0.442, 7.311, 6.511], [2.909, 1.366, 10.127], [1.574, 8.473, 6.777], [0.241, 3.421, 5.769], [9.214, 2.897, 6.085], [8.63, 4.982, 12.225], [8.537, 1.519, 5.426], [8.112, 7.9, 6.092], [5.745, 7.101, 8.851], [7.882, 7.853, 7.713], [10.353, 6.924, 7.962], [9.689, 3.738, 10.192], [6.197, 9.145, 12.682], [0.135, 7.487, 9.486], [9.502, 10.147, 10.762], [7.66, 6.188, 11.767], [0.361, 6.068, 10.264], [7.291, 6.694, 8.702], [4.309, 4.074, 6.999], [0.392, 0.244, 11.389], [7.755, 8.965, 13.02], [3.362, 9.729, 8.508], [4.557, 2.524, 7.311], [8.149, 4.062, 5.701], [8.451, 0.153, 7.574], [8.473, 1.536, 8.443], [9.642, 8.666, 10.064], [3.85, 0.087, 9.784], [7.405, 5.312, 7.854], [1.509, 8.326, 9.462], [3.285, 7.091, 8.074], [7.002, 2.208, 8.513], [9.685, 7.836, 5.658], [4.612, 9.207, 12.496], [8.854, 3.505, 11.593], [7.905, 6.468, 10.167], [4.192, 7.645, 12.696], [8.079, 9.976, 18.911], [0.35, 9.52, 17.25], [0.465, 1.402, 12.534], [8.991, 0.913, 9.854], [1.926, 2.098, 12.436], [4.376, 4.826, 8.433], [2.749, 2.631, 11.139], [6.082, 5.82, 12.036], [3.513, 5.348, 13.049], [0.578, 4.514, 9.763], [0.984, 4.418, 8.19], [4.259, 3.133, 11.574], [0.355, 0.68, 13.984], [9.368, 2.627, 7.683], [4.071, 9.565, 10.998], [7.318, 6.586, 5.528], [1.026, 5.926, 5.932], [5.529, 4.662, 6.073], [1.499, 10.034, 20.491], [3.842, 6.492, 22.752], [6.33, 1.245, 24.511], [3.842, 9.991, 22.753], [6.55, 3.054, 20.444], [6.372, 6.492, 22.554], [1.125, 6.488, 22.575], [5.242, 4.83, 20.893], [6.329, 4.743, 24.508], [3.53, 1.238, 24.571], [5.246, 1.224, 20.845], [8.769, 8.24, 24.574], [1.084, 4.738, 24.531], [6.33, 8.248, 24.504], [9.099, 2.985, 22.759], [5.267, 6.572, 18.912], [6.67, 10.03, 20.438], [4.016, 8.323, 19.344], [5.24, 8.265, 20.92], [0.006, 4.799, 20.928], [7.768, 4.765, 20.788], [6.371, 9.999, 22.55], [2.381, 6.489, 24.154], [0.012, 1.198, 20.801], [1.384, 6.503, 20.44], [9.201, 4.741, 19.367], [10.217, 1.236, 23.054], [9.146, 1.407, 19.153], [7.622, 9.99, 24.139], [2.539, 8.264, 20.79], [1.126, 9.99, 22.573], [5.064, 3.101, 19.054], [8.387, 1.438, 14.89], [2.381, 2.987, 24.154], [7.732, 8.235, 20.678], [10.214, 4.736, 23.057], [0.225, 9.915, 18.853], [7.622, 6.489, 24.141], [2.381, 9.989, 24.155], [9.099, 9.988, 22.757], [10.478, 8.165, 20.814], [2.876, 9.979, 18.922], [6.374, 2.988, 22.551], [1.401, 2.887, 20.381], [0.097, 2.978, 15.744], [7.729, 1.305, 20.631], [7.622, 2.986, 24.14], [3.529, 8.239, 24.57], [4.96, 4.741, 23.035], [4.033, 4.899, 19.019], [6.625, 6.484, 20.454], [1.126, 2.983, 22.572], [3.845, 2.99, 22.755], [9.157, 8.182, 19.21], [4.046, 1.211, 19.139], [2.773, 6.744, 18.857], [4.96, 8.243, 23.033], [4.962, 1.241, 23.034], [3.105, 4.665, 17.252], [1.085, 8.24, 24.531], [8.768, 4.736, 24.572], [0.141, 6.353, 18.779], [10.215, 8.239, 23.056], [8.093, 6.453, 18.9], [2.613, 1.23, 20.768], [9.101, 1.082, 17.168], [1.086, 1.241, 24.531], [8.772, 1.236, 24.573], [10.457, 3.09, 18.955], [9.099, 6.488, 22.762], [3.528, 4.74, 24.569], [3.214, 7.233, 15.369], [4.641, 1.166, 15.303], [5.655, 0.937, 11.82], [5.732, 2.414, 12.309], [7.654, 10.083, 16.347], [9.438, 8.691, 17.122], [3.852, 10.049, 13.618], [5.437, 2.247, 14.086], [1.429, 5.458, 14.922], [2.461, 6.495, 14.047], [2.429, 2.374, 18.624], [1.537, 8.55, 16.776], [7.311, 2.94, 11.614], [5.358, 9.962, 18.879], [9.91, 1.484, 15.498], [4.485, 1.872, 16.871], [7.963, 3.12, 18.901], [2.495, 4.665, 20.333], [2.91, 1.227, 15.112], [2.253, 2.796, 16.523], [2.006, 9.612, 14.663], [8.118, 9.168, 14.552], [1.718, 6.382, 16.903], [0.73, 0.297, 16.331], [5.534, 10.316, 15.733]]}, "structure_after_r2SCAN": {"cell_angstrom": [10.5, 10.5, 30.0], "elements": "Si Si Si O O Si O Si O O O O O Si O Si O Si O O O Si O O Si O O O O O Si Si Si O Si Si O Si O O O O Si O Si O O O O O Si Si O O O Si Si O O O Si O O Si O O O O O O O O Hf O O O Hf O O O O O O O O O O O Hf Hf O O O O Hf O Hf Hf Hf Hf Hf O O O O Hf O Hf O Hf Hf O O O O Hf O O Hf O Hf Hf Hf O O Hf Hf O Hf Hf O O O O Hf O O O O O O O O O V O V Dy O O O O V O O O O V O O O O Dy Dy O Dy O O", "tags": "100000100111101010100010000011111100110000011010001111111110111101101000122212212212222111111221112121211212122211211122211221112212212111221221111111111111111111111111", "positions_angstrom": [[4.498, 6.236, 12.07], [4.351, 6.326, 9.009], [2.448, 8.462, 8.16], [2.838, 4.144, 6.32], [7.627, 9.33, 5.462], [5.653, 1.527, 7.91], [5.238, 0.66, 9.177], [7.677, 0.293, 6.157], [6.146, 0.677, 6.59], [9.841, 2.585, 12.424], [8.165, 7.495, 12.642], [3.938, 6.226, 10.559], [1.558, 7.938, 13.589], [7.079, 5.138, 6.262], [8.545, 10.032, 12.036], [1.261, 4.443, 6.57], [1.87, 3.886, 10.496], [0.442, 7.311, 6.511], [2.941, 1.43, 10.067], [1.574, 8.473, 6.777], [0.241, 3.421, 5.769], [9.214, 2.897, 6.085], [8.646, 5.027, 12.239], [8.537, 1.519, 5.426], [8.112, 7.9, 6.092], [5.745, 7.101, 8.851], [7.882, 7.853, 7.713], [10.353, 6.924, 7.962], [9.695, 3.792, 10.163], [6.202, 9.138, 12.511], [0.131, 7.51, 9.481], [9.517, 10.174, 10.768], [7.679, 6.243, 11.782], [0.374, 6.102, 10.268], [7.291, 6.694, 8.702], [4.309, 4.074, 6.999], [0.412, 0.271, 11.392], [7.726, 9.022, 13.005], [3.362, 9.729, 8.508], [4.557, 2.524, 7.311], [8.149, 4.062, 5.701], [8.451, 0.153, 7.574], [8.473, 1.536, 8.443], [9.648, 8.694, 10.066], [3.848, 0.118, 9.756], [7.405, 5.312, 7.854], [1.508, 8.34, 9.457], [3.285, 7.091, 8.074], [7.002, 2.208, 8.513], [9.685, 7.836, 5.658], [4.614, 9.264, 12.459], [8.883, 3.569, 11.567], [7.912, 6.505, 10.175], [4.16, 7.701, 12.703], [8.227, 10.614, 18.898], [0.542, 10.048, 17.267], [0.513, 1.466, 12.492], [9.009, 0.933, 9.854], [1.983, 2.141, 12.376], [4.376, 4.826, 8.433], [2.787, 2.694, 11.079], [6.094, 5.884, 12.054], [3.558, 5.441, 13.128], [0.589, 4.556, 9.752], [0.984, 4.418, 8.19], [4.285, 3.249, 11.497], [0.466, 0.818, 13.985], [9.368, 2.627, 7.683], [4.046, 9.618, 10.985], [7.318, 6.586, 5.528], [1.026, 5.926, 5.932], [5.529, 4.662, 6.073], [1.657, 10.703, 20.469], [3.994, 7.158, 22.724], [6.482, 1.911, 24.483], [3.994, 10.657, 22.726], [6.683, 3.7, 20.415], [6.524, 7.158, 22.526], [1.277, 7.154, 22.548], [5.384, 5.503, 20.87], [6.481, 5.409, 24.481], [3.682, 1.904, 24.544], [5.387, 1.883, 20.817], [8.921, 8.905, 24.547], [1.236, 5.404, 24.504], [6.482, 8.914, 24.476], [9.251, 3.651, 22.732], [5.422, 7.248, 18.885], [6.803, 10.698, 20.405], [4.151, 8.982, 19.316], [5.378, 8.932, 20.891], [0.135, 5.458, 20.904], [7.899, 5.418, 20.768], [6.523, 10.665, 22.522], [2.533, 7.155, 24.127], [0.154, 1.85, 20.723], [1.524, 7.147, 20.424], [9.321, 5.402, 19.35], [10.369, 1.902, 23.027], [9.262, 2.079, 19.077], [7.774, 10.656, 24.111], [2.682, 8.92, 20.762], [1.278, 10.656, 22.546], [5.181, 3.752, 19.049], [8.55, 1.616, 14.826], [2.533, 3.653, 24.127], [7.874, 8.902, 20.683], [10.366, 5.402, 23.029], [0.389, 10.449, 18.851], [7.774, 7.155, 24.114], [2.533, 10.655, 24.128], [9.251, 10.653, 22.73], [10.615, 8.797, 20.817], [3.007, 10.637, 18.9], [6.526, 3.654, 22.524], [1.528, 3.533, 20.306], [0.255, 3.338, 15.474], [7.873, 1.967, 20.585], [7.774, 3.652, 24.113], [3.681, 8.905, 24.543], [5.112, 5.407, 23.008], [4.192, 5.57, 19.03], [6.77, 7.154, 20.43], [1.278, 3.649, 22.545], [3.997, 3.656, 22.728], [9.297, 8.845, 19.224], [4.166, 1.877, 19.089], [2.924, 7.369, 18.853], [5.112, 8.909, 23.005], [5.114, 1.907, 23.007], [3.254, 5.226, 17.317], [1.237, 8.906, 24.504], [8.92, 5.402, 24.545], [0.287, 6.98, 18.765], [10.367, 8.905, 23.029], [8.23, 7.123, 18.898], [2.761, 1.914, 20.737], [9.255, 1.643, 17.123], [1.238, 1.906, 24.504], [8.924, 1.901, 24.546], [10.566, 3.769, 18.892], [9.251, 7.154, 22.735], [3.68, 5.406, 24.542], [3.34, 7.61, 15.377], [4.781, 1.697, 15.368], [5.635, 1.056, 11.927], [5.764, 2.576, 12.256], [7.795, 10.518, 16.237], [9.614, 9.266, 17.092], [3.915, 10.125, 13.586], [5.564, 2.65, 14.044], [1.719, 5.638, 15.121], [2.616, 6.736, 14.114], [2.482, 2.946, 18.525], [1.728, 9.055, 16.825], [7.344, 3.006, 11.522], [5.486, 10.63, 18.857], [10.088, 1.832, 15.439], [4.589, 2.525, 16.867], [8.074, 3.78, 18.857], [2.626, 5.295, 20.308], [3.102, 1.603, 15.084], [2.398, 3.421, 16.386], [2.163, 9.888, 14.684], [7.947, 9.315, 14.551], [1.833, 6.877, 16.96], [0.924, 0.814, 16.347], [5.622, 10.831, 15.813]]}, "notes_on_the_results": {"known_limit": "Where our DFT code holds a lanthanide's 4f shell in the core, it uses pslibrary's PAW files with an added f projector. That projector was set by agreement with VASP, so a repeat in VASP isn't wholly independent. "}, "run_times": ["melt and quench of 2 cells with the learned potential PET-MAD, 64 runs (168 atoms): 2,543 to 5,725 s each on 4 vCPUs (AMD EPYC, Intel Xeon).", "r²SCAN relaxation in our DFT code, 128 runs (168 atoms): 115 to 1,198 s each on 16 vCPUs (AMD EPYC, Intel Xeon).", "HSE06 single point in our DFT code, 4 runs (168 atoms): 693 to 1,513 s each on 16 vCPUs (AMD EPYC, Intel Xeon)."]}